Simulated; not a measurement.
{"formula": "Ca2MgCu3", "space_group": "P6_3/mmc", "property": "electric field gradients and quadrupole couplings", "method": {"name": "r²SCAN", "program": "dft", "known_error": "In our tests on 74 crystals, 83 quadrupole couplings of various elements lay typically 10% from the measured ones, and within 25% four times in five, though small ones can be far off."}, "notes": ["The gradients are for atoms at rest. Vzz is the tensor's principal value of largest size. A coupling is the size of eQVzz/h, for the isotope's tabulated quadrupole moment Q (Stone, IAEA, INDC(NDS)-0833, 2021)."], "caution": "Some of these results are doubtful; see the notes after them.", "values": {"sites": {"Ca": {"Vzz_1e21_V_per_m2": 0.45, "asymmetry": 0.0, "isotope": "43Ca", "quadrupole_coupling_size_MHz": 0.44, "highest_NQR_line_MHz": 0.094}, "Mg": {"Vzz_1e21_V_per_m2": -0.6, "asymmetry": 0.0, "isotope": "25Mg", "quadrupole_coupling_size_MHz": 2.91, "highest_NQR_line_MHz": 0.873}, "Cu": {"Vzz_1e21_V_per_m2": 2.6, "asymmetry": 0.92, "Vzz_axis": "along c", "isotope": "63Cu", "quadrupole_coupling_size_MHz": 13.8, "highest_NQR_line_MHz": 7.83}}}, "structure": {"cell": {"a": 5.579, "c": 8.634}, "sites": [["Ca", "4f", "1/3", "2/3", 0.0635], ["Mg", "2a", 0, 0, 0], ["Cu", "6h", 0.8229, 0.6458, 0.25]], "relaxed_in": "r²SCAN", "starting_structure": "a calculated one from the Alexandria database"}, "ground_state": {"method": "r²SCAN", "program": "dft", "energy_above_hull_meV_per_atom": 89, "magnetic_order": "none"}, "notes_on_the_results": {"notes": ["At Cu, a coarser mesh of k-points changes the gradient by 7%.", "By Löwdin's projections, Cu's d orbitals hold 9.79 electrons, and dxy + dx²−y² − (dxz + dyz)/2 − dz² is 0.00, with z along the axis of Vzz. These counts move charge from anions to cations, so they compare only between sites with like neighbours, and to about 0.03 electron. A positive imbalance makes Vzz more positive, but uneven p orbitals, which aren't counted, often outweigh it.", "At Ca and Mg, a coarser mesh of k-points may change the gradient by up to a quarter, or by 0.04 × 10²¹ V/m² where it is small.", "Where the asymmetry is near 1, Vzz's sign and axis say little."]}, "run_times": {"this_property": ["r²SCAN single point with electric field gradients (12 atoms, 1,152 k-points): 12 s on 16 vCPUs (Intel Xeon).", "r²SCAN single point with electric field gradients (12 atoms, 486 k-points): 25 s on 4 vCPUs (Intel Xeon).", "r²SCAN single point (12 atoms, 486 k-points): 40 s on 4 vCPUs (Intel Xeon).", "Together these used 7.5 vCPU-minutes."]}}